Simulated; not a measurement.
{"molecule": "Zr(MeCp)2", "what": "How bis(methylcyclopentadienyl)zirconium ionises, takes up an electron and breaks into ions, in the gas", "formula": "C12H14Zr", "ligands": {"MeCp": "methylcyclopentadienyl"}, "about": "Each species is calculated as one molecule in vacuum, in its lowest form found. Molecules are chosen to fill series, and some have never been made.", "series": ["The ions of M(MeCp)2, in the gas", "The ions of Zr(MeCp)X, in the gas", "The ions of ZrX2, in the gas", "The ions of Zr(MeCp)₂₋ₙMeₙ, in the gas", "The ions of Zr(MeCp)₂₋ₙ(OMe)ₙ, in the gas", "Ions by the loss of MeCp from M(MeCp)2, in the gas", "Ions by the loss of MeCp from Zr(MeCp)X, in the gas", "Ions by the loss of X from Zr(MeCp)X, in the gas", "Ions by the loss of X from ZrX2, in the gas"], "method": {"program": "PySCF 2.15.1, with density fitting. Our own code converges most of its orbitals, by direct minimisation, moves the atoms, and does some of its sums in a faster order.", "structures": "Relaxed in ωB97X-D3(BJ) and def2-TZVP (def2-SVP on C and H past 12 atoms), with core potentials beyond Kr, and with diffuse s and p functions for an anion. Differences of its forces gave the harmonic vibrations. Hirshfeld's charges and spins rest on spherical, spin-restricted Hartree–Fock atoms in their ground configurations, with fractional fillings.", "search": "A neutral's shapes, conformers and spins were searched with the learned potential OrbMol-v2, and then with DFT. Each ion was relaxed in its likely spins, first in def2-SVP, from the neutral's structure, from forms that the potential proposed and, with up to 8 atoms, from stretched and bent ones. It's the lowest form that any start reached, even if its bonds changed. Other isomers weren't searched for, and may lie lower.", "energies": "Differences of single points on those structures, with all electrons and scalar relativity (X2C), in x2c-TZVPPall with diffuse s, p and d functions (on H, x2c-TZVPall with a diffuse s). Each electronic state is the lowest found in ωB97X-D3(BJ), and the other methods start from it. Open shells are unrestricted, and so is a singlet where that was found to lower it. The main method is ωB97M-V, whose VV10 term is added after convergence, and B2GP-PLYP is a double hybrid. Each species has the spin that is lowest in ωB97M-V, unless all three other functionals put another lower. PBE0, and r²SCAN more so, tend to spread a hole or an extra electron too widely, which makes such ions too stable. An anion counts only if it holds its electron, in ωB97M-V and at its own structure, since the energy of one that doesn't depends on the basis.", "shared_terms": "Every method's value includes the same spin–orbit shift, from two-component X2C with Boettger's screening, in a split-valence basis, with 30% exact and 70% non-collinear Slater exchange, whose spin part is scaled where a transition metal's spin would otherwise change. In tests that scaling itself lowered a state by up to 0.14 eV (2% of an ionisation energy), and which states had it isn't recorded. The shift can also miss much of a degenerate level's lowering, which matters most in small radicals of heavy metals. Adiabatic values and thresholds are for 0 K, with the same unscaled zero-point energies. Vertical ones have none. An affinity is positive where the anion lies below the neutral.", "neutrals_whose_search_was_refined_in_PBE0-D3(BJ)_in_dft": ["MeCp"]}, "checks_against_measurements": ["On 24 measured vertical ionisation energies of transition metals' compounds (d⁰ and d¹⁰ halides and oxides, metallocenes and two carbonyls), ωB97M-V is off by a mean of 0.22 eV (2.3%), which passes the limit of 5% that was set beforehand, as do its trends. It had no case like this one, so this counts as unchecked.", "On 23 measured adiabatic ionisation energies of transition metals' compounds (small oxides, carbonyls, Cp compounds and three monofluorides), ωB97M-V is off by a mean of 0.22 eV (2.9%), which passes the limit of 5% that was set beforehand, as do its trends. It had no case like this one, so this counts as unchecked.", "On 36 measured adiabatic electron affinities of transition metals' compounds (mostly oxides and carbonyls, with only two halides), ωB97M-V is off by a mean of 0.20 eV (9.8%), which passes the limit of 12% that was set beforehand, as do its trends. It had no case like this one, so this counts as unchecked.", "On 14 measured vertical detachment energies (two thirds of them of metal halides' closed-shell anions), ωB97M-V is off by a mean of 0.13 eV (2.7%), but that is too few to judge. It gave no value for 1 more. Its mean signed error is -2.0%, and its largest is 0.22 eV. Its differences between related molecules are 17% off, and 5 of the 5 that are clearly not zero have the right sign. The other methods' mean errors are PBE0-D3(BJ) 11.1% on 14, r²SCAN-D4 15.0% on 14, B2GP-PLYP-D3(BJ) 5.4% on 14, CCSD(T) 1.2% on 14.", "On 16 measured thresholds of dissociative ionisation (of halomethanes, three hydrides and three carbonyls), ωB97M-V is off by a mean of 0.25 eV (2.1%), which passes the limit of 3% that was set beforehand, as do its trends. It had no case like this one, so this counts as unchecked.", "Vertical affinities and the other thresholds have no check of their own."], "check_of_the_search": "120 of these molecules, of up to 25 atoms, were drawn at random and calculated again from other starts, with twice the search. Of 63 main-group ones, 59 kept their ionisation energies and adiabatic affinity within 0.05 eV (about 0.5% of an ionisation energy), and in 1 a value changed by over 0.2 eV or only one search found the ion. Of 57 with a transition metal, 54 kept their ionisation energies and adiabatic affinity within 0.05 eV (about 0.5% of an ionisation energy), and in none a value changed by over 0.2 eV or only one search found the ion.", "check_in_a_second_code": "Psi4 1.11 repeated ωB97M-V's single points for 56 small molecules drawn at random, from its own first guess and with no search for the electronic state. Of 99 adiabatic ionisation energies and affinities, 88 agree within 0.02 eV (about 0.2% of an ionisation energy, or 1% of an affinity), and 9 differ by over 0.1 eV. In 8 of those Psi4's total energies are the higher, as they would be if it stopped in a higher state. The median difference is 0.3 meV. ", "doubts": ["Some of these results are doubtful; see the notes after them."], "ionisation": {"vertical_ionisation_energy": {"eV": {"ωB97M-V": 5.09, "PBE0-D3(BJ)": 5.16, "r²SCAN-D4": 5.23, "B2GP-PLYP-D3(BJ)": 5.1}, "agreement": "They agree on its sign, and span 0.14 eV (3% of ωB97M-V's).", "of_which_eV": {"spin–orbit": 0.0}}, "adiabatic_ionisation_energy": {"eV": {"ωB97M-V": 5.01, "PBE0-D3(BJ)": 5.03, "r²SCAN-D4": 5.1, "B2GP-PLYP-D3(BJ)": 4.99}, "agreement": "They agree on its sign, and span 0.11 eV (2% of ωB97M-V's).", "of_which_eV": {"zero-point": 0.04, "spin–orbit": 0.0}}, "the_ion's_relaxation_from_the_neutral's_structure_in_ωB97M-V_eV": -0.13, "the_orbital_that_is_emptied_in_ωB97M-V": {"percent_on": {"Zr 4d": 78, "C 2p": 18}, "rms_radius_Å": 1.8, "without_that_electron_it_is_a": "doublet"}}, "attachment": {"vertical_electron_affinity": {"eV": {"ωB97M-V": 0.16, "PBE0-D3(BJ)": 0.34, "r²SCAN-D4": 0.42, "B2GP-PLYP-D3(BJ)": 0.26}, "agreement": "They agree on its sign, and span 0.26 eV (162% of ωB97M-V's).", "of_which_eV": {"spin–orbit": 0.0}}, "adiabatic_electron_affinity": {"eV": {"ωB97M-V": 0.25, "PBE0-D3(BJ)": 0.42, "r²SCAN-D4": 0.51, "B2GP-PLYP-D3(BJ)": 0.36}, "agreement": "They agree on its sign, and span 0.26 eV (104% of ωB97M-V's).", "of_which_eV": {"zero-point": 0.06, "spin–orbit": 0.0}}, "anion's_vertical_detachment_energy": {"eV": {"ωB97M-V": 0.2, "PBE0-D3(BJ)": 0.37, "r²SCAN-D4": 0.45, "B2GP-PLYP-D3(BJ)": 0.31}, "agreement": "They agree on its sign, and span 0.25 eV (125% of ωB97M-V's).", "of_which_eV": {"spin–orbit": 0.0}}, "the_ion's_relaxation_from_the_neutral's_structure_in_ωB97M-V_eV": -0.03, "the_extra_electron's_orbital_in_the_relaxed_anion_in_ωB97M-V": {"percent_on": {"Zr 4d": 56, "Zr 5s": 19, "C 2p": 14, "beyond the free atoms' filled and partly filled shells": 11}, "rms_radius_Å": 2.3, "without_that_electron_it_is_a": "triplet"}}, "breaking": {"a_threshold_is": "The least energy that an electron has to bring, for two parts at rest in their lowest forms. An ion can appear later than that, since no barrier or rate of breaking is calculated, and attachment happens only at the molecule's resonances, which aren't calculated either. A negative threshold means that the step gives out energy. To break a bond into neutrals or an ion pair, an electron usually has to excite the molecule first, which can take several eV more than the energy given. Only the breaks that are listed were calculated, and another, such as one within a ligand or the loss of H2 or HX, may need less.", "breaks": [{"parts": [{"species": "Zr(MeCp)", "name": "(methylcyclopentadienyl)zirconium", "spins": {"Zr(MeCp)": "quartet", "Zr(MeCp)⁺": "triplet", "Zr(MeCp)⁻": "triplet"}, "in_ωB97M-V_eV": {"adiabatic ionisation energy": 5.24, "adiabatic electron affinity": 0.65}}, {"species": "MeCp", "name": "methylcyclopentadienyl radical", "spins": {"MeCp": "doublet", "MeCp⁺": "triplet", "MeCp⁻": "singlet"}, "in_ωB97M-V_eV": {"adiabatic ionisation energy": 8.0, "adiabatic electron affinity": 1.6}}], "thresholds": [{"bond dissociation energy at 0 K": "Zr(MeCp)2 → Zr(MeCp) + MeCp", "eV": {"ωB97M-V": 4.88, "PBE0-D3(BJ)": 4.65, "r²SCAN-D4": 4.51, "B2GP-PLYP-D3(BJ)": 5.18}, "agreement": "They agree on its sign, and span 0.67 eV (14% of ωB97M-V's).", "of_which_eV": {"zero-point": -0.14, "spin–orbit": 0.0}}, {"dissociative ionisation": "e⁻ + Zr(MeCp)2 → Zr(MeCp)⁺ + MeCp + 2 e⁻", "eV": {"ωB97M-V": 10.12, "PBE0-D3(BJ)": 10.01, "r²SCAN-D4": 9.87, "B2GP-PLYP-D3(BJ)": 10.28}, "agreement": "They agree on its sign, and span 0.41 eV (4% of ωB97M-V's).", "of_which_eV": {"zero-point": -0.12, "spin–orbit": 0.0}, "dissociation_energy_of_Zr(MeCp)2⁺_into_these_in_ωB97M-V_eV": 5.11}, {"dissociative ionisation": "e⁻ + Zr(MeCp)2 → Zr(MeCp) + MeCp⁺ + 2 e⁻", "eV": {"ωB97M-V": 12.88, "PBE0-D3(BJ)": 12.56, "r²SCAN-D4": 12.35, "B2GP-PLYP-D3(BJ)": 13.06}, "agreement": "They agree on its sign, and span 0.71 eV (6% of ωB97M-V's).", "of_which_eV": {"zero-point": -0.11, "spin–orbit": 0.0}, "dissociation_energy_of_Zr(MeCp)2⁺_into_these_in_ωB97M-V_eV": 7.87}, {"dissociative attachment": "e⁻ + Zr(MeCp)2 → Zr(MeCp)⁻ + MeCp", "eV": {"ωB97M-V": 4.23, "PBE0-D3(BJ)": 4.04, "r²SCAN-D4": 3.86, "B2GP-PLYP-D3(BJ)": 4.39}, "agreement": "They agree on its sign, and span 0.53 eV (13% of ωB97M-V's).", "of_which_eV": {"zero-point": -0.16, "spin–orbit": 0.0}, "dissociation_energy_of_Zr(MeCp)2⁻_into_these_in_ωB97M-V_eV": 4.48}, {"dissociative attachment": "e⁻ + Zr(MeCp)2 → Zr(MeCp) + MeCp⁻", "eV": {"ωB97M-V": 3.28, "PBE0-D3(BJ)": 3.11, "r²SCAN-D4": 3.0, "B2GP-PLYP-D3(BJ)": 3.52}, "agreement": "They agree on its sign, and span 0.52 eV (16% of ωB97M-V's).", "of_which_eV": {"zero-point": -0.16, "spin–orbit": 0.0}, "dissociation_energy_of_Zr(MeCp)2⁻_into_these_in_ωB97M-V_eV": 3.53}, {"ion pair": "e⁻ + Zr(MeCp)2 → Zr(MeCp)⁺ + MeCp⁻ + e⁻", "eV": {"ωB97M-V": 8.52, "PBE0-D3(BJ)": 8.46, "r²SCAN-D4": 8.37, "B2GP-PLYP-D3(BJ)": 8.63}, "agreement": "They agree on its sign, and span 0.26 eV (3% of ωB97M-V's).", "of_which_eV": {"zero-point": -0.13, "spin–orbit": 0.0}}]}], "notes": ["In ωB97M-V the lowest dissociative ionisation here is e⁻ + Zr(MeCp)2 → Zr(MeCp)⁺ + MeCp + 2 e⁻, at 10.12 eV. It's the lowest in the other methods too.", "In ωB97M-V the lowest dissociative attachment here is e⁻ + Zr(MeCp)2 → Zr(MeCp) + MeCp⁻, at 3.28 eV. It's the lowest in the other methods too."]}, "structures": [{"species": "Zr(MeCp)2", "spin": "triplet", "⟨S²⟩_in_ωB97M-V": 2.01, "spins_relaxed": ["singlet", "triplet"], "electronic_energies_of_other_low_spins_over_this_one_eV": {"singlet": {"ωB97M-V": 0.13, "PBE0-D3(BJ)": 0.15, "r²SCAN-D4": 0.14, "B2GP-PLYP-D3(BJ)": 0.1, "note": "This is a mixture of spins (⟨S²⟩ is 0.82 in ωB97M-V), so the pure singlet's gap may differ much. It's probably about twice as large."}}, "starts_relaxed": {"by the learned potential": 66, "by DFT": 6}, "in_ωB97X-D3(BJ)": {"parts": [{"part": "Zr", "count": 1, "Hirshfeld_charge_e": 0.27, "Hirshfeld_spin": 1.5}, {"part": "MeCp", "count": 2, "distances_Å": {"Zr–C": [2.427, 2.444, 2.475, 2.48, 2.48]}, "Hirshfeld_charge_e": -0.14, "Hirshfeld_spin": 0.25}], "angles_degrees": {"MeCp–Zr–MeCp": [148]}, "zero_point_energy_eV": 6.105, "atoms_Å": "Zr 0.000 0.000 0.000; C 2.109 -0.698 -1.103; C 1.577 0.412 -1.821; C 1.170 0.418 -3.270; C 1.614 1.544 -0.949; C 2.176 1.142 0.298; C 2.460 -0.246 0.199; H 2.250 -1.704 -1.498; H 0.437 1.211 -3.478; H 0.724 -0.545 -3.563; H 2.044 0.596 -3.920; H 1.305 2.557 -1.212; H 2.376 1.786 1.154; H 2.885 -0.866 0.991; C -1.916 0.170 -1.481; C -1.895 1.372 -0.707; C -1.740 2.771 -1.238; C -2.168 1.013 0.646; C -2.348 -0.397 0.694; C -2.211 -0.925 -0.617; H -1.777 0.111 -2.561; H -1.146 2.785 -2.164; H -1.242 3.424 -0.505; H -2.724 3.212 -1.469; H -2.261 1.705 1.482; H -2.558 -0.979 1.594; H -2.338 -1.965 -0.914"}}, {"species": "Zr(MeCp)2⁺", "spin": "doublet", "⟨S²⟩_in_ωB97M-V": 0.75, "spins_relaxed": ["doublet", "quartet"], "starts_relaxed": {"by the learned potential": 44, "by DFT": 6}, "in_ωB97X-D3(BJ)": {"parts": [{"part": "Zr", "count": 1, "Hirshfeld_charge_e": 0.64, "Hirshfeld_spin": 0.79}, {"part": "MeCp", "count": 1, "distances_Å": {"Zr–C": [2.394, 2.426, 2.431, 2.446, 2.473]}, "Hirshfeld_charge_e": 0.18, "Hirshfeld_spin": 0.11}, {"part": "MeCp", "count": 1, "distances_Å": {"Zr–C": [2.4, 2.408, 2.431, 2.438, 2.484]}, "Hirshfeld_charge_e": 0.18, "Hirshfeld_spin": 0.11}], "angles_degrees": {"MeCp–Zr–MeCp": [139]}, "zero_point_energy_eV": 6.147, "atoms_Å": "Zr 0.000 0.000 0.000; C 1.382 -1.335 -1.489; C 0.755 -0.375 -2.325; C -0.154 -0.662 -3.485; C 1.221 0.912 -1.913; C 2.145 0.749 -0.850; C 2.234 -0.647 -0.568; H 1.257 -2.417 -1.567; H 0.442 -0.743 -4.408; H -0.889 0.141 -3.639; H -0.691 -1.612 -3.352; H 0.936 1.862 -2.368; H 2.698 1.548 -0.354; H 2.896 -1.114 0.165; C -2.317 -0.106 -0.753; C -2.369 -0.394 0.636; C -2.835 -1.678 1.262; C -1.892 0.756 1.326; C -1.585 1.775 0.371; C -1.844 1.233 -0.917; H -2.626 -0.781 -1.552; H -2.663 -2.540 0.600; H -2.345 -1.866 2.229; H -3.919 -1.623 1.453; H -1.821 0.855 2.412; H -1.263 2.793 0.591; H -1.741 1.761 -1.865"}}, {"species": "Zr(MeCp)2⁻", "spin": "quartet", "⟨S²⟩_in_ωB97M-V": 3.76, "spins_relaxed": ["doublet", "quartet"], "electronic_energies_of_other_low_spins_over_this_one_eV": {"doublet": {"ωB97M-V": 0.35, "PBE0-D3(BJ)": 0.39, "r²SCAN-D4": 0.37, "B2GP-PLYP-D3(BJ)": 0.29}}, "starts_relaxed": {"by the learned potential": 44, "by DFT": 6}, "in_ωB97X-D3(BJ)": {"parts": [{"part": "Zr", "count": 1, "Hirshfeld_charge_e": -0.02, "Hirshfeld_spin": 2.05}, {"part": "MeCp", "count": 2, "distances_Å": {"Zr–C": [2.452, 2.458, 2.497, 2.499, 2.512]}, "Hirshfeld_charge_e": -0.49, "Hirshfeld_spin": 0.48}], "angles_degrees": {"MeCp–Zr–MeCp": [147]}, "zero_point_energy_eV": 6.045, "atoms_Å": "Zr 0.000 0.000 0.000; C 2.133 -0.666 -1.114; C 1.589 0.446 -1.821; C 1.172 0.459 -3.267; C 1.627 1.572 -0.943; C 2.194 1.159 0.299; C 2.494 -0.227 0.194; H 2.256 -1.674 -1.511; H 0.423 1.243 -3.460; H 0.727 -0.506 -3.559; H 2.033 0.649 -3.935; H 1.295 2.582 -1.193; H 2.362 1.789 1.172; H 2.917 -0.851 0.981; C -1.942 0.186 -1.487; C -1.903 1.383 -0.709; C -1.727 2.782 -1.235; C -2.184 1.024 0.642; C -2.384 -0.386 0.695; C -2.245 -0.906 -0.621; H -1.783 0.126 -2.565; H -1.124 2.789 -2.157; H -1.217 3.422 -0.498; H -2.701 3.250 -1.472; H -2.242 1.714 1.485; H -2.594 -0.967 1.593; H -2.348 -1.951 -0.914"}}], "notes_on_the_results": {"doubts": ["The methods disagree on the spin of Zr(MeCp): the doublet is lower in B2GP-PLYP-D3(BJ), by up to 0.07 eV. The relaxed Zr(MeCp) is taken as the quartet in every method.", "In B2GP-PLYP-D3(BJ), Zr(MeCp) slid away from the electronic state that it started in.", "In ωB97M-V, Zr(MeCp)⁻ is a mixture of spins (⟨S²⟩ is 2.19, against 2.00 for a pure triplet), and no energy is corrected for that.", "The methods disagree on the spin of MeCp⁺: the singlet is lower in ωB97M-V, by up to 0.04 eV. The relaxed MeCp⁺ is taken as the triplet in every method."]}, "run_times": ["search over shapes, conformers and spins, with the learned potential OrbMol-v2, 2 runs (14 to 27 atoms): 66 to 610 s each on 4 vCPUs (AMD EPYC).", "ωB97X-D3(BJ) relaxations of a neutral species, with its vibrations, and its single points in four functionals and with spin–orbit coupling, and its ions at that structure, its Hartree–Fock orbitals and its dipole in small fields, in PySCF (27 atoms): 4,764 s on 16 vCPUs (AMD EPYC).", "search over the ions' shapes, conformers and spins, with the learned potential OrbMol-v2, 3 runs (13 to 27 atoms): 95 to 353 s each on 4 vCPUs (AMD EPYC, Intel Xeon).", "ωB97X-D3(BJ) relaxations of a cation, with its vibrations, and its single points in four functionals and with spin–orbit coupling, in PySCF (27 atoms): 2,594 s on 16 vCPUs (AMD EPYC).", "ωB97X-D3(BJ) relaxations of an anion, with its vibrations, and its single points in four functionals and with spin–orbit coupling, in PySCF (27 atoms): 7,858 s on 16 vCPUs (AMD EPYC).", "ωB97X-D3(BJ) relaxations of a neutral species, with its vibrations, and its single points in four functionals and with spin–orbit coupling, and its ions at that structure, its Hartree–Fock orbitals and its dipole in small fields, in PySCF (14 atoms): 1,584 s on 8 vCPUs (AMD EPYC).", "ωB97X-D3(BJ) relaxations of a cation, with its vibrations, and its single points in four functionals and with spin–orbit coupling, in PySCF (14 atoms): 1,064 s on 8 vCPUs (AMD EPYC).", "ωB97X-D3(BJ) relaxations of an anion, with its vibrations, and its single points in four functionals and with spin–orbit coupling, in PySCF (14 atoms): 2,158 s on 8 vCPUs (Intel Xeon).", "ωB97X-D3(BJ) relaxations of a neutral species, with its vibrations, and its single points in four functionals and with spin–orbit coupling, and its ions at that structure, its Hartree–Fock orbitals and its dipole in small fields, in PySCF (13 atoms): 669 s on 4 vCPUs (AMD EPYC).", "ωB97X-D3(BJ) relaxations of a cation, with its vibrations, and its single points in four functionals and with spin–orbit coupling, in PySCF (13 atoms): 481 s on 4 vCPUs (AMD EPYC).", "ωB97X-D3(BJ) relaxations of an anion, with its vibrations, and its single points in four functionals and with spin–orbit coupling, in PySCF (13 atoms): 534 s on 4 vCPUs (AMD EPYC)."]}